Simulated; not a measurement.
{"formula": "Co2MnSb", "space_group": "Fm-3m", "property": "surface energy and work function", "of": {"face": "(1 1 1)", "terminations": ["Mn, with Co at 0.86 Å beneath it as cut", "Co, with Sb at 0.86 Å beneath it as cut"]}, "method": {"name": "r²SCAN on a slab", "program": "dft", "known_error": "In our r²SCAN tests on four faces of Fe and Ni, work functions were 0.25 to 1.0 eV too low, and Fe's mean surface energy matched measurement; other magnets' are untested."}, "notes": ["The slab was started in the crystal's magnetic order, and no other was tried at the face.", "The surface stress is rough: in our test on one face of a metal, it went from 0.8 to 1.9 N/m with the mesh and the thickness.", "The moments are sizes, for each element's outermost atoms, however deep those lie. Each is within a sphere whose radius is about 0.4 of its atom's shortest bond, so a change in that bond at the face changes the value by that alone.", "The cut breaks 25.9 Co–Mn (2.59 Å), 19.4 Co–Co (2.99 Å), 19.4 Mn–Sb (2.99 Å) and 12.9 Co–Sb (2.59 Å) bonds per nm², for the two new faces together.", "The slab's two sides differ, so its energy and stress are their means, and any pair of numbers is in the order of the terminations.", "The slab is bare and stoichiometric. A learned potential (PET-OMat) chose its cut and starting positions, from which r²SCAN relaxed it, with its middle held. A reconstruction may have been missed, and no other thickness was tried.", "The values leave out spin–orbit coupling.", "The remaining notes are on the crystal's structure and ground state.", "r²SCAN can give a metal moments that are too large, or that the real one lacks, and can choose the wrong order."], "values": {"mean_surface_energy_J_per_m2": 2.08, "work_function_eV": [3.99, 3.92], "mean_tensile_surface_stress_averaged_over_directions_N_per_m": 1.3, "outer_atoms_move_out_from_slab_middle_A": [{"Mn": -0.11}, {"Co": -0.24}], "moment_within_spheres_of_topmost_atoms_μB": [{"Mn": 3.86, "Co": 1.04}, {"Mn": 3.42, "Co": 1.46}], "their_moment_within_spheres_in_the_crystal_μB": [{"Mn": 3.6, "Co": 1.29}, {"Mn": 3.6, "Co": 1.29}]}, "structure": {"cell": {"a": 5.973}, "sites": [["Co", "8c", 0.25, 0.25, 0.25], ["Mn", "4a", 0, 0, 0], ["Sb", "4b", 0.5, 0.5, 0.5]], "relaxed_in": "r²SCAN", "starting_structure": "a calculated one from the Materials Project", "slab": {"atoms": 12, "thickness_A": 10.3, "surface_cell": {"a": 4.22, "b": 4.22, "gamma": 120.0}}}, "ground_state": {"method": "r²SCAN", "program": "dft", "energy_above_hull_meV_per_atom": 0, "magnetic_order": "ferromagnetic"}, "notes_on_the_results": {"notes": ["Another cut of this face gives 2.11 J/m²."]}, "run_times": {"this_property": ["The learned potential PET-OMat, first guess at the structure, which DFT may not use (4 atoms): 10 s on 4 vCPUs (AMD EPYC).", "The learned potential PET-OMat, screening and relaxations of candidate slabs, 3 runs (at most 96 atoms): from 17 s (1 face) to 72 s (7 faces) on 16 vCPUs, summing to 1.8 min.", "r²SCAN relaxation in a fixed cell, 5 runs (spin-polarised, cell with vacuum): from 28 s (12 atoms, 81 k-points, 5 steps) to 1.8 min (32 atoms, 49 k-points, 7 steps) on 16 vCPUs (AMD EPYC), summing to 5.2 min.", "r²SCAN single point, 7 runs (spin-polarised): from 27 s (12 atoms, 169 k-points, cell with vacuum) to 3.0 min (32 atoms, 100 k-points, cell with vacuum) on 16 vCPUs (AMD EPYC), summing to 8.3 min.", "r²SCAN single point, 3 runs (4 atoms, spin-polarised): from 51 s (3,211 k-points) to 1.9 min (4,030 k-points) on 4 vCPUs (AMD EPYC), summing to 3.8 min.", "Together these used 4.4 vCPU-hours.", "These runs were for 5 cuts of its faces together."]}}